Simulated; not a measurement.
{"formula": "BaHfF6", "space_group": "Cmme", "property": "point defect", "of": {"defect": "Al on Hf's site"}, "method": {"name": "r²SCAN supercell at one k-point, searched from several starting structures in PBEsol, relaxed in VASP, given its energies by single points in our DFT code, corrected for its size, and set against HSE06's band edges", "program": "VASP 6.6.1 for the supercells' structures, with our DFT code for their energies, our DFT code for the band edges and the permittivity, and pydefect 0.10.1 for the correction", "known_error": "Twenty-four acceptors' levels were 0.26 eV from measured ones on average, and mostly too deep, and localised holes were up to 0.8 eV too deep; formation energies were 0.5 eV off for Schottky and Frenkel pairs, nearly all in halides, and a like calculation of neutral oxygen vacancies was 0.8 eV off. All those tests but the oxygen vacancies' had VASP's energies for the supercells, and not our DFT code's. The cells weren't relaxed again in our DFT code, which would usually change the energies only slightly. A capture's relaxation and emission peak are more sensitive to that."}, "notes": ["Charges from +3 to −1 were calculated, in a supercell of 96 atoms whose images lie 10.9 Å apart. There, at one mean-value k-point, away from Γ, VASP relaxed 22 defect structures with PBEsol, and then, with r²SCAN, the best at each charge that the defect held. A relaxation stops, often at its first step in the second functional, once it is predicted to gain under 4 meV more in the first or 8 meV in the second, and that gain is counted. One that runs out of steps may have up to 50 meV left. The size correction (after Kumagai and Oba) uses a static permittivity of 8.2 to 13.3 by axis.", "The remaining notes are on the crystal's structure and ground state.", "The gap of a halide in r²SCAN is typically 25 to 35% too narrow, by our tests.", "With spin–orbit coupling a gap in r²SCAN is usually too narrow, so it needn't be nearer the real one than the gap without."], "caution": "Some of these results are doubtful; see the notes after them.", "values": {"host_band_gap_eV": 9.53, "stable_charges": [0, -1], "further_charges_may_be_stable": true, "transition_levels": [{"charges": "0/-1", "above_valence_band_eV": 3.3, "below_conduction_band_eV": 6.23, "kind": "hole localised at the defect"}], "formation_energy_with_fermi_level_at_valence_band_top_eV": {"0": 1.41, "-1": 4.71}, "formation_energy_with_fermi_level_in_mid_gap_eV": -0.05, "growth_for_these_energies": {"favours_the_defect": "most", "chemical_potentials_from_elements_at_0_K_eV": {"Al": -12.21, "Hf": -16.02}, "in_equilibrium_with": ["F₂ gas at 1000 K and 1 bar", "solid HfF₄ (structure by analogy)", "solid AlF₃ from the Materials Project"]}, "unpaired_electrons": {"0": 1, "-1": 0}, "capture_of_a_carrier": {"charge_before": 0, "captures": "electron", "zero_phonon_line_eV": 6.23, "relaxation_energy_eV": 2.95, "mean_phonon_energy_meV": 26, "huang_rhys_factor": 111.8, "classical_barrier_to_nonradiative_capture_eV": 0.91, "emission_peak_if_radiative_eV": 3.28, "emission_width_at_300_K_eV": 0.96}}, "structure": {"cell": {"a": 7.578, "b": 11.487, "c": 5.459}, "sites": [["Ba", "4g", 0, 0.25, 0.4375], ["Hf", "4a", 0.25, 0, 0], ["F", "8m", 0, 0.0656, 0.1571], ["F", "16o", 0.1922, 0.1259, 0.7525]], "relaxed_in": "r²SCAN", "starting_structure": "a calculated one from the Materials Project"}, "ground_state": {"method": "r²SCAN", "program": "our DFT code", "energy_above_hull_meV_per_atom": 9, "magnetic_order": "none"}, "notes_on_the_results": {"notes": ["Those differ slightly, which adds to the error of any difference between the runs, and can by itself fail a check.", "Aligned by the mean electrostatic potential, HSE06's valence-band top lies 1.04 eV below r²SCAN's, and its conduction-band bottom 0.51 eV above r²SCAN's, whose gap is 7.98 eV with the supercell's settings. These values leave out spin–orbit coupling, which narrows the ground state's gap by 0.13 eV. Unless it is said below, a deep level stays put while those edges move, so its depth changes by that edge's shift.", "The formation energies and levels are from single points in our DFT code with r²SCAN, at the same k-point, on the structures that VASP relaxed: the perfect cell's and the defect's at charges of +3, +2, +1, 0 and −1, and also as the trapped hole distorts it. The elements' energies are our DFT code's too, as the chemical potentials are. The structures, the spins, the orbitals that decide which states count and the relaxation that follows a capture are VASP's. So are r²SCAN's own gap and band edges above, and the energy by which the perfect crystal traps a carrier, which therefore compares only roughly with the energies here.", "At the level (0/−1) the hole is localised on a single F (one with 2 Ba and 1 Hf neighbours). Its energy is taken from the orbital that it empties, in the distorted cell with that orbital filled, since r²SCAN would spread it out, and moves with the valence-band top from r²SCAN to HSE06. It isn't known whether the defect can turn positive, since no starting structure put a second hole into the first one's distortion.", "At a charge of −1, it has 6 F at 1.80 to 1.88 Å, where Hf had 8 F at 2.03 to 2.21 Å (of which 2 F are now 3.29 Å away), and lies 0.3 Å off the site, and 2 F atoms have moved 1.2 Å away from the defect's site. At a charge of 0 the defect has the localised hole. 90% of its orbital is on one F. The F's bond to Hf, of 2.02 Å, lengthens by 1.32 Å, and its 2 bonds to Ba, of 2.65 to 3.32 Å, change by between −0.45 and +0.29 Å. The F moves 0.24 Å out of the plane of those three.", "At a charge of 0 the defect can capture an electron from the conduction-band bottom, which frees 6.23 eV. The atoms then move, by 9.6 amu^½ Å in mass-weighted distance, and give 2.95 eV to phonons, so the emission peaks at 3.28 eV. Of that relaxation, 0.56 eV is the correction for the cell's size, mostly for the ions' polarisation beyond it. The motion and its forces are only those within the cell. By the forces that set off that motion, the phonons' mean energy is 26 meV, and so the Huang–Rhys factor is 112. That makes the band 0.66 eV wide at half its height in the cold, and 0.96 eV at 300 K. The two states' parabolas cross 0.91 eV up, which is the classical barrier to capture without light. Any error in HSE06's gap passes into these energies. Stiff modes rule the phonons' mean energy, so the Huang–Rhys factor is a lower bound. The electron is taken from its band's edge, though by this method it first traps itself in this crystal, by 1.53 eV, which would lower the zero-phonon line by as much. In our tests in GaN, this method's emission peaks were 0.15 to 0.9 eV too low.", "At a charge of +2, r²SCAN's own state would be stable. It is left out, since this method can't put a further hole's energy on the same footing as the trapped first one's, so the defect may well turn positive.", "These further numbers aren't settled. States at a charge of +3, +2 and +1 aren't counted, since this method can't put a further, loosely held hole on the same footing as the trapped first one. If they are counted, then by r²SCAN's own states, at +3, +2, +1, 0 and −1, without the trapped one, (+3/+2) lies 0.43 eV above the valence-band top, (+2/+1) lies 0.75 eV above the valence-band top and (+1/0) lies 1.47 eV above the valence-band top.", "By this method a hole also traps itself in the perfect crystal, by 2.17 eV, so no more than the rest of its depth binds it to the defect.", "F₂ is taken as no richer than at 1000 K and 1 bar, and all else is at 0 K. With the Fermi level less than 4.81 eV below the conduction-band bottom its energy is below zero, so it would form until it had pushed the Fermi level back.", "Only the nearest neighbours are listed, so longer bonds may be left out. HSE06 often makes so wide a gap too narrow, by a few tenths of an eV or, in the widest, by over 2 eV, so levels may lie further from one edge or both than is given, and one just inside the true gap may be missed. The edges' error also passes into the formation energies of charged states, and of those with a shallow or localised carrier.", "The remaining notes are on the crystal's structure and ground state.", "The crystal lies 9 meV per atom above another structure of this formula, one built by analogy with a form of BaZrF₆, in space group P2_1/c."]}, "run_times": {"this_property": ["Our DFT code, r²SCAN single point (16 atoms, 48 k-points): 10 s on 4 vCPUs (AMD EPYC).", "Our DFT code, HSE06 single point with band energies (16 atoms, 36 k-points, bands at 4 k-points): 68 s on 16 vCPUs (AMD EPYC).", "Our DFT code, r²SCAN single point with band energies (16 atoms, 90 k-points, bands at 4 k-points): 14 s on 4 vCPUs (AMD EPYC).", "Our DFT code, r²SCAN DFPT Γ-point phonons, permittivity and Born charges with their ground state (16 atoms, 48 k-points, further k-points of its own for the field's response): 31 s on 16 vCPUs (AMD EPYC).", "pydefect, finite-size charge corrections, 34 runs: 2 to 4 s each on 4 vCPUs, summing to 87 s.", "Our DFT code, r²SCAN single point, 7 runs (96 atoms, 1 k-point): from 75 s to 16 min (spin-polarised, charged cell) on 4 vCPUs (Intel Xeon), summing to 53 min.", "Our DFT code, r²SCAN single point with band energies (16 atoms, 90 k-points, bands at 16 k-points): 51 s on 4 vCPUs (Intel Xeon).", "Its runs, timed or not, include those on the perfect crystal, and any on an element, but not those behind its hull of competing phases."]}}